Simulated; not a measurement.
{"material": "amorphous B₀.₇Hf₀.₃O₁.₆₅ on 4H-SiC", "family": "amorphous insulators on GaN and silicon carbide", "design": {"channel": "4H-SiC", "host": "B", "guest": "Hf", "share": 0.3, "nitrogen": 0}, "what": "one cell of amorphous B₀.₇Hf₀.₃O₁.₆₅", "formula": "Hf13B30O71", "method": "Quenched from the melt with the learned potential PET-MAD, which also gave the vibrations, and relaxed with its cell in r²SCAN (our DFT code). The gap with vibrations is from one snapshot, so its difference from the gap at rest is noisy. A gap is at Γ. It passes over one filled level for every 20 anions, and up to as many empty ones that are spread over fewer than ten atoms. The optical permittivity is from r²SCAN in VASP.", "check_against_measurements": {"summary": "Barriers for holes were compared with 18 photoemission values from three groups, mostly of simple oxides on GaN. A change of insulator within one group's values was 0.63 eV off, against 1.03 eV for predicting no change, but among the metal oxides alone it was hardly better than predicting no change. Barriers for electrons failed the same check (1.6 eV off, no better than no change), and oxynitrides, the interface's own dipole and the other properties are unchecked.", "properties": {"barrier for holes": {"bar": "missed, with an error in a change of 0.63 eV, where 0.5 was allowed and predicting no change gives 1.03", "least_change_taken_as_resolved": "0.65 eV"}}, "failed": {"barrier for electrons": "an error in a change of 1.63 eV, against a bar of 0.50 and 1.60 for predicting no change"}}, "known_limit": "Against 12 measured cases on GaN and SiC, ten of this method's conduction edges were within about 0.8 eV, as often high as low. MgO's was about 3 eV too low, and that of an oxide of Al and Ti 1.5 eV too high. So a change in the barrier for electrons between insulators was no better than predicting none.", "caveats": ["By our own rule, a cell is partly crystallised if its cations' strongest Bragg peak is over half a perfect crystal's. Glassy ones have 0.15 to 0.4 of it, and some lie between.", "The hybrid's gaps of these glasses can miss those of real films by about 2 eV either way. Silica's is 9.9 eV against a measured 8.9 (Afanas'ev and Stesmans, 2000), and MgO's barriers on GaN are 2.3 eV for holes and 0.1 for electrons, against a measured 1.2 and 2.8 (Supardan and colleagues, 2019)."], "quench_ps": 13.8, "partly_crystallised": false, "density_g_cm3": 4.3, "optical_permittivity_zz": 2.665, "gap_ev": {"r2scan": 5.278, "hse06": 6.501, "dielectric_dependent_pbe0": 8.587, "dielectric_dependent_pbe0_with_vibrations": 8.303}, "cations": {"B": {"anions_around": 3.0, "median_bond_angstrom": 1.372}, "Hf": {"anions_around": 6.0, "median_bond_angstrom": 2.106}}, "largest_force_left_ev_angstrom": 0.034, "structure_from_learned_potential": {"lattice_angstrom": [[11.472, 0.0, 0.0], [0.0, 11.472, 0.0], [0.0, 0.0, 11.472]], "sites_fractional": [["O", 0.0346, 0.5492, 0.6115], ["O", 0.3271, 0.3435, 0.6335], ["O", 0.2067, 0.9636, 0.8062], ["B", 0.3737, 0.2902, 0.5366], ["O", 0.5385, 0.9708, 0.6164], ["Hf", 0.7244, 0.2283, 0.9808], ["B", 0.8005, 0.7151, 0.8542], ["O", 0.8989, 0.1574, 0.9488], ["Hf", 0.657, 0.5825, 0.2923], ["Hf", 0.1773, 0.9213, 0.2601], ["O", 0.6096, 0.1067, 0.4075], ["O", 0.0467, 0.8868, 0.6969], ["O", 0.0929, 0.2477, 0.0043], ["O", 0.1439, 0.6842, 0.8154], ["O", 0.3943, 0.4186, 0.1971], ["Hf", 0.2965, 0.5642, 0.202], ["B", 0.6343, 0.6858, 0.7122], ["Hf", 0.2751, 0.6662, 0.9219], ["O", 0.7219, 0.8839, 0.5706], ["B", 0.6195, 0.8839, 0.6289], ["O", 0.5873, 0.4142, 0.2769], ["B", 0.315, 0.9219, 0.8298], ["B", 0.9168, 0.5574, 0.3793], ["B", 0.038, 0.3145, 0.7104], ["O", 0.6892, 0.7755, 0.2587], ["O", 0.7056, 0.0401, 0.9957], ["O", 0.686, 0.6471, 0.8156], ["O", 0.1798, 0.6265, 0.0621], ["B", 0.4297, 0.96, 0.6677], ["O", 0.0209, 0.9409, 0.8946], ["O", 0.7763, 0.2384, 0.1444], ["O", 0.3017, 0.2448, 0.449], ["B", 0.4805, 0.3571, 0.2459], ["O", 0.3361, 0.824, 0.8917], ["O", 0.7616, 0.3971, 0.9715], ["O", 0.0663, 0.885, 0.136], ["Hf", 0.8868, 0.9188, 0.6017], ["O", 0.9587, 0.7691, 0.5288], ["B", 0.0008, 0.2032, 0.9755], ["O", 0.1065, 0.0727, 0.2953], ["O", 0.3815, 0.1348, 0.0166], ["B", 0.0599, 0.1789, 0.2963], ["O", 0.8789, 0.7096, 0.7584], ["O", 0.3764, 0.3195, 0.9238], ["O", 0.8622, 0.9113, 0.093], ["Hf", 0.8618, 0.1758, 0.6602], ["B", 0.4402, 0.2328, 0.9754], ["B", 0.4108, 0.0646, 0.1059], ["B", 0.7093, 0.0975, 0.3418], ["O", 0.1535, 0.3634, 0.5251], ["O", 0.3074, 0.7684, 0.4757], ["O", 0.9515, 0.3609, 0.6342], ["B", 0.6454, 0.5033, 0.5908], ["O", 0.9991, 0.6438, 0.3701], ["B", 0.5199, 0.6943, 0.0859], ["B", 0.8409, 0.2169, 0.238], ["O", 0.338, 0.9241, 0.6011], ["O", 0.8332, 0.6314, 0.9523], ["O", 0.7726, 0.8255, 0.8908], ["O", 0.723, 0.2647, 0.5762], ["O", 0.9065, 0.0702, 0.5319], ["O", 0.626, 0.6178, 0.6161], ["O", 0.4078, 0.6533, 0.075], ["O", 0.9468, 0.724, 0.1026], ["B", 0.0133, 0.7512, 0.4209], ["B", 0.1899, 0.2899, 0.4373], ["O", 0.823, 0.5578, 0.3069], ["O", 0.3294, 0.0214, 0.1848], ["O", 0.7315, 0.2515, 0.7767], ["O", 0.5329, 0.8945, 0.3309], ["O", 0.1437, 0.3659, 0.729], ["Hf", 0.6745, 0.926, 0.1313], ["O", 0.5231, 0.4682, 0.9059], ["B", 0.4099, 0.4317, 0.8981], ["O", 0.1392, 0.4863, 0.1946], ["Hf", 0.852, 0.973, 0.9173], ["O", 0.6521, 0.4707, 0.4769], ["O", 0.9562, 0.2045, 0.241], ["Hf", 0.0312, 0.6997, 0.6917], ["O", 0.4839, 0.2449, 0.289], ["O", 0.9904, 0.5348, 0.0482], ["O", 0.8369, 0.0215, 0.7423], ["Hf", 0.4558, 0.0465, 0.3209], ["O", 0.3137, 0.588, 0.3724], ["B", 0.591, 0.7914, 0.3267], ["O", 0.6082, 0.6031, 0.113], ["O", 0.0087, 0.2081, 0.7472], ["B", 0.9245, 0.6324, 0.0331], ["O", 0.4891, 0.282, 0.5277], ["B", 0.2104, 0.3627, 0.6317], ["O", 0.5497, 0.6901, 0.3755], ["O", 0.5588, 0.8029, 0.0704], ["O", 0.9213, 0.4664, 0.4582], ["O", 0.6553, 0.4282, 0.6857], ["O", 0.3295, 0.5139, 0.8693], ["B", 0.9597, 0.8425, 0.1117], ["B", 0.9762, 0.4607, 0.5633], ["B", 0.3222, 0.8851, 0.4906], ["B", 0.0929, 0.9308, 0.8031], ["O", 0.7726, 0.2045, 0.3449], ["B", 0.6942, 0.316, 0.6831], ["O", 0.0778, 0.8373, 0.3765], ["O", 0.738, 0.0137, 0.269], ["Hf", 0.6695, 0.5307, 0.9559], ["O", 0.2763, 0.755, 0.2656], ["O", 0.5563, 0.2421, 0.9907], ["O", 0.1137, 0.2703, 0.3518], ["Hf", 0.6196, 0.2967, 0.4197], ["B", 0.0968, 0.5447, 0.1028], ["O", 0.4109, 0.9801, 0.7818], ["O", 0.5937, 0.7961, 0.7073], ["B", 0.3007, 0.7059, 0.3731], ["O", 0.3152, 0.9643, 0.4002], ["O", 0.5238, 0.0433, 0.1498]]}, "structure_after_r2scan": {"lattice_angstrom": [[11.539, -0.405, -0.321], [-0.405, 10.919, 0.457], [-0.321, 0.457, 11.629]], "sites_fractional": [["O", 0.0703, 0.5994, 0.5736], ["O", 0.3513, 0.3432, 0.604], ["O", 0.2248, 0.9976, 0.8148], ["B", 0.3745, 0.2755, 0.5138], ["O", 0.5297, 0.9731, 0.6101], ["Hf", 0.7314, 0.2319, 0.974], ["B", 0.8479, 0.7026, 0.8266], ["O", 0.913, 0.1668, 0.9693], ["Hf", 0.607, 0.5429, 0.2916], ["Hf", 0.1612, 0.9208, 0.2548], ["O", 0.6003, 0.0901, 0.3773], ["O", 0.0555, 0.9102, 0.7245], ["O", 0.1053, 0.2801, 0.0236], ["O", 0.1929, 0.7094, 0.8075], ["O", 0.4155, 0.4336, 0.244], ["Hf", 0.3015, 0.5729, 0.2344], ["B", 0.649, 0.6811, 0.6947], ["Hf", 0.2962, 0.6896, 0.9444], ["O", 0.7198, 0.9143, 0.5857], ["B", 0.614, 0.8917, 0.6299], ["O", 0.5914, 0.3491, 0.283], ["B", 0.3299, 0.9533, 0.844], ["B", 0.8643, 0.5903, 0.3958], ["B", 0.0814, 0.3592, 0.7175], ["O", 0.6236, 0.7518, 0.2404], ["O", 0.7189, 0.0294, 0.9836], ["O", 0.7235, 0.6423, 0.7869], ["O", 0.1921, 0.6412, 0.0728], ["B", 0.4247, 0.9648, 0.6625], ["O", 0.0473, 0.9724, 0.9149], ["O", 0.7654, 0.2299, 0.1425], ["O", 0.2885, 0.2427, 0.4326], ["B", 0.4689, 0.3251, 0.2512], ["O", 0.3492, 0.8684, 0.9339], ["O", 0.7561, 0.4133, 0.9796], ["O", 0.0319, 0.8677, 0.1499], ["Hf", 0.8831, 0.9375, 0.645], ["O", 0.9529, 0.8131, 0.5495], ["B", 0.0142, 0.2242, 0.9962], ["O", 0.1244, 0.0913, 0.2567], ["O", 0.3789, 0.1141, 0.9939], ["B", 0.0573, 0.1792, 0.281], ["O", 0.9354, 0.6637, 0.7627], ["O", 0.387, 0.3228, 0.9251], ["O", 0.8358, 0.8563, 0.0825], ["Hf", 0.8968, 0.2129, 0.6818], ["B", 0.4459, 0.2212, 0.9599], ["B", 0.3982, 0.0271, 0.0808], ["B", 0.7017, 0.0772, 0.3229], ["O", 0.1538, 0.338, 0.5324], ["O", 0.2708, 0.7619, 0.4954], ["O", 0.9833, 0.4099, 0.6533], ["B", 0.6276, 0.4973, 0.5799], ["O", 0.9161, 0.7056, 0.3792], ["B", 0.5332, 0.6704, 0.0812], ["B", 0.8374, 0.205, 0.2331], ["O", 0.3253, 0.93, 0.6006], ["O", 0.8511, 0.647, 0.9493], ["O", 0.8409, 0.8334, 0.8195], ["O", 0.7406, 0.2727, 0.5884], ["O", 0.9253, 0.1, 0.5688], ["O", 0.6312, 0.6198, 0.5961], ["O", 0.4186, 0.669, 0.1048], ["O", 0.9357, 0.6728, 0.1347], ["B", 0.981, 0.7927, 0.4383], ["B", 0.1771, 0.2779, 0.4387], ["O", 0.7746, 0.5549, 0.3227], ["O", 0.3153, 0.9855, 0.1609], ["O", 0.7579, 0.2727, 0.7867], ["O", 0.4997, 0.8639, 0.3475], ["O", 0.1947, 0.4073, 0.7119], ["Hf", 0.6622, 0.9068, 0.1107], ["O", 0.5348, 0.4854, 0.8776], ["B", 0.4231, 0.4446, 0.9021], ["O", 0.1525, 0.4722, 0.1944], ["Hf", 0.8761, 0.9736, 0.9297], ["O", 0.6165, 0.4563, 0.4718], ["O", 0.9502, 0.1898, 0.2248], ["Hf", 0.0727, 0.7273, 0.6869], ["O", 0.4292, 0.2087, 0.2434], ["O", 0.0123, 0.5279, 0.0305], ["O", 0.8511, 0.0572, 0.7705], ["Hf", 0.4389, 0.0257, 0.2982], ["O", 0.2645, 0.5697, 0.4029], ["B", 0.5336, 0.7598, 0.3136], ["O", 0.5954, 0.5622, 0.1098], ["O", 0.0489, 0.2486, 0.7683], ["B", 0.9343, 0.6134, 0.0358], ["O", 0.483, 0.2379, 0.5034], ["B", 0.2378, 0.3673, 0.6159], ["O", 0.4818, 0.6441, 0.3441], ["O", 0.5938, 0.7582, 0.0133], ["O", 0.8966, 0.5045, 0.4848], ["O", 0.6374, 0.4175, 0.6777], ["O", 0.3477, 0.5326, 0.9091], ["B", 0.9337, 0.7991, 0.1288], ["B", 0.9869, 0.5091, 0.5664], ["B", 0.3016, 0.8855, 0.4947], ["B", 0.1103, 0.9608, 0.8227], ["O", 0.7812, 0.1796, 0.3426], ["B", 0.7049, 0.3216, 0.6888], ["O", 0.0684, 0.8614, 0.3897], ["O", 0.7207, 0.9922, 0.2528], ["Hf", 0.6748, 0.5552, 0.9516], ["O", 0.249, 0.7487, 0.2872], ["O", 0.563, 0.2233, 0.9648], ["O", 0.0867, 0.2591, 0.3637], ["Hf", 0.6352, 0.2649, 0.4406], ["B", 0.1139, 0.5388, 0.1001], ["O", 0.422, 0.9903, 0.7738], ["O", 0.5912, 0.7845, 0.6991], ["B", 0.2587, 0.6927, 0.3997], ["O", 0.3022, 0.9649, 0.3962], ["O", 0.5084, 0.9953, 0.1271]]}, "run_times": ["r²SCAN and HSE06 on the channel's crystal in our DFT code (8 atoms): 8 s on 16 vCPUs (Intel Xeon).", "melt, quench and vibrations of the glass with PET-MAD, 6 runs (114 atoms): 2,106 to 2,471 s each on 4 vCPUs (AMD EPYC).", "r²SCAN relaxation of the glass in our DFT code, 6 runs (114 atoms): 298 to 547 s each on 16 vCPUs (AMD EPYC).", "levels of the glass in our DFT code, once with HSE06 and twice with dielectric-dependent PBE0, 6 runs (114 atoms): 301 to 802 s each on 16 vCPUs (AMD EPYC, Intel Xeon).", "melt and quench of the insulator on the channel with PET-MAD, 10 runs (286 atoms): 1,224 to 2,469 s each on 16 vCPUs (AMD EPYC).", "r²SCAN relaxation of the stack in our DFT code, 10 runs (382 atoms): 281 to 512 s each on 16 vCPUs (Intel Xeon)."]}